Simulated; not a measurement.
{"property": "energy of a planar fault", "host": "Si", "host_structure": "hexagonal-diamond", "fault": "I1 stacking fault on (0 0 0 1)", "series": ["The I1 stacking fault on (0 0 0 1) in hexagonal-diamond crystals", "Planar faults in hexagonal-diamond Si"], "definition": "The energy is the excess over the perfect crystal, for each unit of the fault's area. A negative energy means that the faulted crystal lies below the perfect one.", "method": "r²SCAN, with plane waves and PAW, in a periodic cell of 30 atoms with no vacuum, and one fault in its 48 Å. The stacking defines the structure, so none was searched for. The atoms and the cell relaxed along the normal, keeping the threefold symmetry. The plane waves faded out smoothly about a cutoff of 300 eV, with Gaussian smearing of 0.01 eV, and energies are taken to zero width. It was relaxed on 7×7×1 (generalised) k-points, and its energy is on 12×12×1. The DFT code's search for lower electronic states ran on each final structure, and included magnetic ones. HSE06, PBEsol and LDA repeated it as single points on r²SCAN's structures, at 300, 300 and 300 eV. The structures were scaled by 0.998 for PBEsol and 0.992 for LDA, which brings the pure host to that functional's own volume. HSE06 took the coarser mesh, and its energies add r²SCAN's change from that to the finer one. TASK gave band edges alone. There is no spin–orbit coupling, and no vibration or temperature. Neighbours are listed out to 2.87 Å, or to 1.22 times the nearest one's distance if that is more.", "known_errors": "Against measured intrinsic, I2 and single Shockley faults in 20 semiconductors, the median error was 10% (6 mJ/m²) in r²SCAN, 11% in HSE06, 18% in PBEsol and 29% in LDA. r²SCAN missed by a factor of 1.7 to 4.6 in ZnO, where it was low, and in GaN, InN, BeO, ZnS and ZnSe, where it was high. Other stackings' energies weren't checked. Cells half as long again moved 14 faults' energies by 1.2 mJ/m² (0.5%) on average, and at most by 9 (2.5%).", "fault_energy_mJ_per_m2": {"r2SCAN": -41.6, "HSE06": -39.2, "PBEsol": -34.9, "LDA": -36.7}, "agreement": "The methods agree on the sign. They span 6.7, or 18% of their mean size.", "band_edges": {"about": "These are one-electron levels of the repeated cell, with no exciton. Each shift is from the perfect crystal's edge, aligned by the atoms' potentials midway between faults, and a narrowing over the gap means that the bands overlap. r²SCAN looked for the edges at the crystal's valleys and along lines of the plane's zone, and the other functionals took its best k-points, which are in the cell's first two reciprocal vectors. A share is a level's within 6 Å of a fault's middle, where 27% of the atoms lie. A level that the fault binds weakly or repels depends on the faults' spacing. A shift away from the gap comes from the repetition, and a lone fault has none. Against 12 measured falls of an exciton's energy at stacking faults, HSE06's narrowing had a median error of 23% (0.03 eV). It was within 15% for six of seven faults in 4H-SiC and 78% too large for the (4,1) fault, and 31 to 52% too small in GaN, ZnO and GaAs. Other boundaries' levels weren't checked. Cells half as long again moved five narrowings by 0.02 eV (14%) on average, and more than doubled 3C-SiC's, which is polar.", "HSE06": {"perfect_gap_eV": 0.97, "narrowing_eV": -0.014, "last_filled_level": {"shift_eV": -0.014, "share_near_a_fault": 0.15, "k_in_the_plane": [0.0, 0.0]}, "first_empty_level": {"shift_eV": 0.0, "share_near_a_fault": 0.26, "k_in_the_plane": [0.5, 0.0]}}, "r2SCAN": {"perfect_gap_eV": 0.612, "narrowing_eV": -0.014, "last_filled_level": {"shift_eV": -0.013, "share_near_a_fault": 0.16, "k_in_the_plane": [0.0, 0.0]}, "first_empty_level": {"shift_eV": 0.0, "share_near_a_fault": 0.25, "k_in_the_plane": [0.5, 0.0]}}, "TASK": {"perfect_gap_eV": 0.874, "narrowing_eV": -0.014, "last_filled_level": {"shift_eV": -0.014, "share_near_a_fault": 0.16, "k_in_the_plane": [0.0, 0.0]}, "first_empty_level": {"shift_eV": 0.0, "share_near_a_fault": 0.26, "k_in_the_plane": [0.5, 0.0]}}, "agreement_on_the_narrowing": "The methods agree on the sign. They span 0, or 0% of their mean size."}, "at_the_fault_r2SCAN": {"energy_for_each_cell_of_the_plane_meV": -33.0, "area_of_that_cell_ang2": 12.72, "on_the_coarser_mesh_mJ_per_m2": -42.3, "expansion_along_the_normal_ang": -0.027, "before_relaxing_mJ_per_m2": -39.3, "layers_by_cubic_or_hexagonal_stacking": "hhhhhhhchhhhhhh", "nearest_inequivalent_atoms": [{"element": "Si", "height_ang": -5.14, "stacking": "hexagonal", "neighbours_ang": "3 Si at 2.353, 1 Si at 2.371", "bader_charge_e": 0.0}, {"element": "Si", "height_ang": -4.34, "stacking": "hexagonal", "neighbours_ang": "3 Si at 2.353, 1 Si at 2.373", "bader_charge_e": 0.0}, {"element": "Si", "height_ang": -1.97, "stacking": "hexagonal", "neighbours_ang": "3 Si at 2.351, 1 Si at 2.373", "bader_charge_e": -0.01}, {"element": "Si", "height_ang": -1.18, "stacking": "cubic", "neighbours_ang": "4 Si at 2.352", "bader_charge_e": 0.01}]}, "perfect_crystal_r2SCAN": {"space_group": "P6_3/mmc (194)", "unstrained_cell_to_which_the_indices_refer": {"a_ang": 3.832, "b_ang": 3.832, "c_ang": 6.342, "alpha": 90.0, "beta": 90.0, "gamma": 120.0}, "bulk_modulus_at_fixed_shape_and_sites_GPa": 97, "unstrained_gap_eV": 0.61, "atoms": [{"element": "Si", "neighbours_ang": "3 Si at 2.353, 1 Si at 2.371", "bader_charge_e": 0.0}]}, "structure_r2SCAN": {"space_group": "R-3m (166)", "cell_ang": [[3.832, 0.0, 0.0], [1.916, 3.319, 0.0], [-1.916, 1.106, 47.542]], "atoms_ang": ["Si 0.000 0.000 0.013", "Si 1.916 3.319 2.385", "Si 1.916 1.106 3.184", "Si 1.916 1.106 5.556", "Si 1.916 3.319 6.356", "Si 1.916 3.319 8.727", "Si 1.916 1.106 9.527", "Si 1.916 1.106 11.898", "Si 1.916 3.319 12.698", "Si 1.916 3.319 15.069", "Si 1.916 1.106 15.869", "Si 1.916 1.106 18.240", "Si 1.916 3.319 19.039", "Si 1.916 3.319 21.412", "Si 1.916 1.106 22.207", "Si 1.916 1.106 24.561", "Si 0.000 2.213 25.356", "Si 0.000 2.213 27.729", "Si 1.916 1.106 28.529", "Si 1.916 1.106 30.900", "Si 0.000 2.213 31.699", "Si 0.000 2.213 34.071", "Si 1.916 1.106 34.871", "Si 1.916 1.106 37.242", "Si 0.000 2.213 38.042", "Si 0.000 2.213 40.413", "Si 1.916 1.106 41.213", "Si 1.916 1.106 43.584", "Si 0.000 2.213 44.384", "Si 0.000 2.213 46.755"]}, "run_times": ["r²SCAN relaxation of the perfect crystal, in the DFT code (4 atoms): 8 s on 8 vCPUs (AMD EPYC).", "r²SCAN relaxation of a fault, with single points of it and of the perfect crystal, in the DFT code (30 atoms): 118 s on 16 vCPUs (Intel Xeon 6975P-C).", "HSE06 single points on r²SCAN's structures, in the DFT code (32 atoms): 186 s on 16 vCPUs (Intel Xeon 6975P-C).", "PBEsol search for the perfect crystal's volume, in the DFT code (4 atoms): 22 s on 8 vCPUs (Intel Xeon).", "PBEsol single points on r²SCAN's structures, in the DFT code (30 atoms): 58 s on 16 vCPUs (Intel Xeon).", "LDA search for the perfect crystal's volume, in the DFT code (4 atoms): 8 s on 8 vCPUs (Intel Xeon).", "LDA single points on r²SCAN's structures, in the DFT code (30 atoms): 85 s on 16 vCPUs (Intel Xeon).", "TASK single points on r²SCAN's structures, in the DFT code (30 atoms): 239 s on 16 vCPUs (AMD EPYC 9755)."]}